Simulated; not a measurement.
{"formula": "Ni5PdTe8", "space_group": "F-43m", "property": "band gap", "method": {"name": "HSE06, without phonons or spin–orbit coupling", "program": "dft", "known_error": "In our tests HSE06 left no gap in two magnets that are measured to have one of about 1 eV or more."}, "notes": ["The calculation keeps the crystal's symmetry, so it could miss a gap that needs orbitals or charges to order, or atoms to pair."], "caution": "Some of these results are doubtful; see the notes after them.", "structure": {"cell": {"a": 10.774}, "sites": [["Ni", "4a", 0, 0, 0], ["Ni", "16e", 0.6254, 0.6254, 0.6254], ["Pd", "4c", 0.25, 0.25, 0.25], ["Te", "16e", 0.3881, 0.3881, 0.3881], ["Te", "16e", 0.8668, 0.8668, 0.8668]], "relaxed_in": "r²SCAN", "starting_structure": "a calculated one from the Alexandria database"}, "values": {"band_gap_eV": 0.0, "sizes_of_the_largest_moments_within_atomic_spheres_μB": {"Ni": 0.78, "Pd": 0.17}}, "ground_state": {"method": "r²SCAN", "program": "dft", "energy_above_hull_meV_per_atom": 4, "band_gap_eV": 0.0, "band_gap_with_spin_orbit_eV": 0.0, "magnetic_order": "ferromagnetic", "kind_of_order_is_decided_in_this_method": false}, "notes_on_the_results": {"notes": ["Neither spin has a gap at the Fermi level in HSE06.", "HSE06's run for the gap ends with other moments than the ground state's: the moment on one Ni goes from 0.03 to 0.72 μB and some moments are opposed to the others.", "The remaining notes are on the crystal's structure and ground state.", "The magnetic order is undecided, since the lowest states are too close to rank with confidence. DFT often gives a metal weak moments that the real one lacks, so this one's may not be real."]}, "run_times": {"this_property": ["HSE06 single point with band energies (14 atoms, 4×4×4 k-mesh, bands at 5 k-points, spin-polarised): 3.4 min on 16 vCPUs (AMD EPYC).", "HSE06 single point with band energies (14 atoms, 4×4×4 k-mesh, bands at 5 k-points, spin-polarised): 1.7 min on 32 vCPUs (AMD EPYC).", "PBEsol+U single point, 6 runs (14 atoms, 2×2×2 k-mesh, spin-polarised): 5 to 16 s each on 4 vCPUs (AMD EPYC), summing to 66 s.", "PBEsol+U search for the lowest filling of the orbitals (14 atoms, 2×2×2 k-mesh, spin-polarised, light settings): 10 s on 4 vCPUs (AMD EPYC).", "Together these used 1.9 vCPU-hours."]}}